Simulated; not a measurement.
{"formula": "Ga4SiO8", "space_group": "C2/m", "property": "infrared spectrum", "method": {"name": "r²SCAN, from the harmonic vibrations at Γ and the Born charges", "program": "dft", "known_error": "In our tests of r²SCAN on 200 measured infrared and Raman lines of 41 crystals, half of the frequencies were within 1.6% and nine in ten within 7%, soft ones worst, but no intensity was compared with a measurement."}, "notes": ["By symmetry, the optical modes are 12Ag + 6Bg, seen in Raman spectra alone; and 6Au + 12Bu, seen in infrared spectra alone.", "Only a few kinds of bond are examined in naming a mode's motion, so it may also stretch others.", "The lines are at their harmonic, transverse frequencies. Stability away from Γ wasn't calculated. Intensities are areas, averaged over directions and for a mole of the formula as it's written. A relative one has the largest as 100, and is null where symmetry forbids the line. Brackets give the direction of the field that is absorbed. Only the main shares of the kinetic energy are given.", "The remaining notes are on the crystal's structure and ground state.", "The gap in r²SCAN is typically 20 to 30% too narrow, by our tests."], "caution": "Some of these results are doubtful; see the notes after them.", "structure": {"cell": {"a": 12.291, "b": 2.942, "c": 9.311, "beta": 126.2}, "sites": [["Ga", "4i", 0.2435, 0, 0.6434], ["Ga", "4i", 0.461, 0, 0.2774], ["Si", "2a", 0, 0, 0], ["O", "4i", 0.1156, 0, 0.7031], ["O", "4i", 0.1523, 0, 0.2066], ["O", "4i", 0.3544, 0, 0.5367], ["O", "4i", 0.4447, 0, 0.0681]], "relaxed_in": "r²SCAN", "starting_structure": "a calculated one from the Alexandria database"}, "values": {"infrared_active_lines": 18, "strongest_line_cm-1": 366, "its_intensity_km_per_mol": 2044, "total_intensity_km_per_mol": 9518, "highest_polar_longitudinal_frequency_cm-1": 949, "lines": [{"frequency_cm-1": 108, "symmetry": "Bg", "relative_intensity": null, "raman_active": true, "kinetic_energy": "Ga 83%, O 17%"}, {"frequency_cm-1": 143, "symmetry": "Au (∥ b)", "relative_intensity": 0, "raman_active": false, "kinetic_energy": "Ga 74%"}, {"frequency_cm-1": 150, "symmetry": "Ag", "relative_intensity": null, "raman_active": true, "kinetic_energy": "Ga 84%, O 16%"}, {"frequency_cm-1": 154, "symmetry": "Ag", "relative_intensity": null, "raman_active": true, "kinetic_energy": "Ga 53%, O 47%"}, {"frequency_cm-1": 178, "symmetry": "Bu (⊥ b)", "relative_intensity": 5, "raman_active": false, "kinetic_energy": "Ga 60%, O 24%, Si 16%"}, {"frequency_cm-1": 180, "symmetry": "Bg", "relative_intensity": null, "raman_active": true, "kinetic_energy": "Ga 91%"}, {"frequency_cm-1": 206, "symmetry": "Au (∥ b)", "relative_intensity": 7, "raman_active": false, "kinetic_energy": "Si 65%, Ga 23%"}, {"frequency_cm-1": 225, "symmetry": "Bu (⊥ b)", "relative_intensity": 9, "raman_active": false, "kinetic_energy": "O 92%"}, {"frequency_cm-1": 230, "symmetry": "Ag", "relative_intensity": null, "raman_active": true, "kinetic_energy": "Ga 60%, O 40%"}, {"frequency_cm-1": 243, "symmetry": "Ag", "relative_intensity": null, "raman_active": true, "kinetic_energy": "O 65%, Ga 35%"}, {"frequency_cm-1": 247, "symmetry": "Bu (⊥ b)", "relative_intensity": 5, "raman_active": false, "kinetic_energy": "Ga 55%, O 40%"}, {"frequency_cm-1": 293, "symmetry": "Ag", "relative_intensity": null, "raman_active": true, "kinetic_energy": "Ga 79%, O 21%"}, {"frequency_cm-1": 310, "symmetry": "Bu (⊥ b)", "relative_intensity": 18, "raman_active": false, "kinetic_energy": "Ga 83%, O 15%"}, {"frequency_cm-1": 334, "symmetry": "Bu (⊥ b)", "relative_intensity": 47, "raman_active": false, "kinetic_energy": "O 78%, Ga 21%"}, {"frequency_cm-1": 335, "symmetry": "Au (∥ b)", "relative_intensity": 14, "raman_active": false, "kinetic_energy": "O 86%", "motion": "stretches Si–O"}, {"frequency_cm-1": 346, "symmetry": "Ag", "relative_intensity": null, "raman_active": true, "kinetic_energy": "Ga 55%, O 45%"}, {"frequency_cm-1": 346, "symmetry": "Bg", "relative_intensity": null, "raman_active": true, "kinetic_energy": "O 98%", "motion": "stretches Si–O"}, {"frequency_cm-1": 366, "symmetry": "Au (∥ b)", "relative_intensity": 100, "raman_active": false, "kinetic_energy": "O 78%, Ga 19%", "motion": "stretches Ga–O"}, {"frequency_cm-1": 391, "symmetry": "Bg", "relative_intensity": null, "raman_active": true, "kinetic_energy": "O 99%", "motion": "stretches Ga–O"}, {"frequency_cm-1": 401, "symmetry": "Bu (⊥ b)", "relative_intensity": 19, "raman_active": false, "kinetic_energy": "O 85%", "motion": "stretches Ga–O"}, {"frequency_cm-1": 438, "symmetry": "Ag", "relative_intensity": null, "raman_active": true, "kinetic_energy": "O 93%", "motion": "stretches Ga–O"}, {"frequency_cm-1": 507, "symmetry": "Ag", "relative_intensity": null, "raman_active": true, "kinetic_energy": "O 96%"}, {"frequency_cm-1": 530, "symmetry": "Bu (⊥ b)", "relative_intensity": 3, "raman_active": false, "kinetic_energy": "Si 43%, O 41%, Ga 16%"}, {"frequency_cm-1": 578, "symmetry": "Bg", "relative_intensity": null, "raman_active": true, "kinetic_energy": "O 92%", "motion": "stretches Ga–O"}, {"frequency_cm-1": 583, "symmetry": "Bu (⊥ b)", "relative_intensity": 44, "raman_active": false, "kinetic_energy": "O 53%, Si 42%", "motion": "stretches Si–O and Ga–O"}, {"frequency_cm-1": 603, "symmetry": "Au (∥ b)", "relative_intensity": 16, "raman_active": false, "kinetic_energy": "O 94%", "motion": "stretches Ga–O"}, {"frequency_cm-1": 611, "symmetry": "Bu (⊥ b)", "relative_intensity": 87, "raman_active": false, "kinetic_energy": "O 73%, Si 21%", "motion": "stretches Ga–O"}, {"frequency_cm-1": 645, "symmetry": "Ag", "relative_intensity": null, "raman_active": true, "kinetic_energy": "O 94%", "motion": "stretches Ga–O"}, {"frequency_cm-1": 659, "symmetry": "Ag", "relative_intensity": null, "raman_active": true, "kinetic_energy": "O 90%", "motion": "stretches Ga–O"}, {"frequency_cm-1": 685, "symmetry": "Bg", "relative_intensity": null, "raman_active": true, "kinetic_energy": "O 85%", "motion": "stretches Ga–O"}, {"frequency_cm-1": 687, "symmetry": "Au (∥ b)", "relative_intensity": 28, "raman_active": false, "kinetic_energy": "O 86%", "motion": "stretches Ga–O"}, {"frequency_cm-1": 689, "symmetry": "Bu (⊥ b)", "relative_intensity": 23, "raman_active": false, "kinetic_energy": "O 87%", "motion": "stretches Ga–O"}, {"frequency_cm-1": 758, "symmetry": "Bu (⊥ b)", "relative_intensity": 5, "raman_active": false, "kinetic_energy": "O 84%", "motion": "stretches Ga–O"}, {"frequency_cm-1": 781, "symmetry": "Ag", "relative_intensity": null, "raman_active": true, "kinetic_energy": "O 99%", "motion": "stretches Ga–O"}, {"frequency_cm-1": 868, "symmetry": "Bu (⊥ b)", "relative_intensity": 34, "raman_active": false, "kinetic_energy": "O 70%, Si 30%", "motion": "stretches Si–O"}, {"frequency_cm-1": 870, "symmetry": "Ag", "relative_intensity": null, "raman_active": true, "kinetic_energy": "O 95%", "motion": "stretches Ga–O"}]}, "ground_state": {"method": "r²SCAN", "program": "dft", "energy_above_hull_meV_per_atom": 65, "magnetic_order": "none"}, "notes_on_the_results": {"notes": ["The second strongest line, at 611 cm⁻¹, is 87% as strong as the strongest, so a small error could make them change places.", "The Born charges, as means over directions and each element's atoms, are 3.03 for Ga, 3.98 for Si and −2.01 for O. A line's dipole needn't follow from the mean Born charges, since their principal values run from 3.02 to 4.49 for Si and from −2.71 to −1.13 for O."]}, "run_times": {"this_property": ["r²SCAN DFPT Γ-point phonons, permittivity and Born charges with their ground state (13 atoms, 81 k-points, further k-points of its own for the field's response): 24 s on 16 vCPUs (AMD EPYC)."]}}